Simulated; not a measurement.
{"material": "amorphous Bi₅₅Pb₂₇Si₁₈ oxide", "family": "optical oxide films and glasses", "design": {"base": "Bi", "second": "Pb", "second_percent": 27, "third": "Si", "third_percent": 18, "fourth": null, "fourth_percent": 0}, "nominal_atomic_percent": {"Bi": 22.4, "O": 59.27, "Pb": 11.0, "Si": 7.33}, "method": "One cell of this glass, which learned potentials quenched from the melt and DFT then relaxed. One cell's values scatter about the glass's. Springs kept the hot anions from pairing. So fast a quench leaves more disorder than a real glass has, and the composition may really crystallise or unmix. VASP then calculated the cells in r²SCAN+rVV10 at one k-point, without spin. A cell counts as relaxed if no force is over 0.15 eV/Å. A learned potential proposes how the ions follow a strain or a field, and directions in which it slides are pinned. That can leave one cell's modulus a fifth too high. The moduli are Voigt's averages, an upper bound. Neighbours are counted within 1.32 times the cation's usual distance to its three nearest anions, and their means are over the cations. The mean bond length averages each kind of bond's median. The formation energy is from the elements' crystals and molecules, whose runs had their own cutoff and k-meshes, with no correction. The electrons' responses are plain r²SCAN's. ε∞ and the Born charges are from our DFT code, by perturbation theory on a 3×3×3 mesh, and the ions' part of κ from its r²SCAN+rVV10 forces at one k-point. For the charges and the ions' part, our DFT code first relaxed each cell's atoms and volume again, in r²SCAN+rVV10. ε∞, the other values and any relaxed structure shown are of the cells as VASP had relaxed them. The spectrum is VASP's, of independent electrons on a 2×2×2 mesh, with the empty bands raised by HSE06's shift. Tauc's line is fitted where α is 30,000 to 200,000 per cm, and no gap is given where it ends well below the cells' lowest transitions. The index is at 633 nm, from our DFT code's ε∞, with that spectrum's dispersion.", "check_against_measurements": {"summary": "Against measurements on dense films and bulk glasses of oxides and oxynitrides, this method's mean error, and its root-mean-square error in a change, were: density 1% low and 5% (45 cases); Young's modulus 18% low and 21% (29 cases); index 1% high and 3% (34 cases); dielectric constant κ 3% low and 37% (76 cases); Tauc gap 13% low and 23% (31 cases, and 1 with no value). Over amorphous materials of all sorts, they were 1% high and 2% for 50 bond lengths, and 1% high and 13% for 53 coordination numbers. No formation energy or thermal conductivity was compared. Those cases had ε∞, the Born charges and the forces from VASP, so the index and κ with our DFT code's haven't been compared with measurements.", "properties": {"density": {"bar": "met", "least_change_taken_as_resolved": "12%"}, "Young's modulus": {"bar": "missed, with an error in a change of 21% (23% among films), against a bar of 11% and 64% for predicting no change", "least_change_taken_as_resolved": "26%"}, "refractive index": {"bar": "missed, with an error in a change of 4.1% among films, against a bar of 3.5% and 19% for predicting no change", "least_change_taken_as_resolved": "7%"}, "dielectric constant κ": {"bar": "missed, with an error in a change of 37% (45% among films), against a bar of 15% and 90% for predicting no change", "least_change_taken_as_resolved": "57%"}, "Tauc gap": {"bar": "missed, with an error in a change of 23%, against a bar of 9% and 39% for predicting no change", "least_change_taken_as_resolved": "26%"}, "mean bond length": {"bar": "missed, with an error in a change of 2.7% among films, against a bar of 2% and 22% for predicting no change", "least_change_taken_as_resolved": "4%"}, "mean coordination number": {"bar": "missed, with an error in a change of 13% (15% among films), against a bar of 10% and 69% for predicting no change", "least_change_taken_as_resolved": "17%"}}}, "doubts": ["Our DFT code's relaxation rearranged it, moving an atom by 1.2 Å, so the ions' part of its κ is of a different structure from its other values."], "atoms_in_the_cell": {"Bi": 22, "O": 58, "Pb": 11, "Si": 7}, "density_g_per_cm3": 7.518, "youngs_modulus_gpa": null, "mean_coordination": 4.625, "mean_bond_length_angstrom": 2.197, "formation_energy_ev_per_atom": -1.647, "static_dielectric_constant": 20.432, "refractive_index": 2.217, "tauc_gap_ev": 3.333, "bulk_modulus_gpa": null, "shear_modulus_gpa": null, "electronic_dielectric_constant": 4.585, "hse06_gap_between_levels_at_gamma_ev": 3.226, "failures": [], "structure_from_the_learned_potential": {"cubic_cell_side_angstrom": 12.238, "positions_angstrom": {"Bi": [[11.853, 11.054, 9.624], [1.111, 1.85, 9.169], [0.938, 1.525, 4.904], [2.534, 8.734, 12.152], [8.711, 9.934, 7.247], [8.564, 10.928, 2.796], [9.734, 4.465, 0.814], [8.658, 10.661, 10.846], [5.757, 5.777, 11.691], [2.514, 10.648, 3.218], [5.45, 10.667, 1.276], [3.024, 8.404, 5.793], [6.85, 7.099, 6.798], [6.015, 10.875, 5.14], [3.624, 4.991, 8.61], [6.69, 4.77, 2.577], [5.716, 8.513, 9.791], [7.747, 1.63, 1.199], [9.825, 6.301, 5.183], [1.065, 5.196, 5.555], [5.32, 2.337, 10.218], [3.903, 2.327, 2.485]], "O": [[3.986, 10.064, 4.654], [3.485, 9.295, 1.777], [1.318, 5.043, 11.028], [0.872, 10.084, 12.214], [7.005, 7.521, 11.147], [8.255, 1.253, 7.449], [10.369, 5.655, 2.567], [0.099, 7.333, 1.53], [3.621, 10.354, 11.422], [5.794, 1.019, 8.532], [7.943, 0.612, 9.996], [2.978, 1.871, 4.435], [11.22, 4.966, 5.815], [11.48, 0.951, 9.782], [1.805, 12.163, 10.026], [5.196, 5.867, 1.474], [4.747, 4.017, 3.868], [0.394, 11.891, 7.643], [3.877, 4.418, 6.415], [8.268, 11.293, 5.178], [1.464, 11.735, 5.272], [10.103, 7.572, 6.819], [6.471, 10.208, 3.166], [10.355, 0.197, 2.012], [0.674, 5.664, 3.448], [10.492, 11.432, 11.521], [11.002, 0.291, 4.635], [9.809, 10.842, 8.875], [3.15, 6.064, 4.471], [1.655, 8.91, 4.259], [0.577, 0.957, 2.911], [4.486, 0.066, 2.198], [6.577, 9.042, 6.06], [12.012, 10.635, 3.041], [11.773, 6.244, 9.407], [7.766, 0.63, 3.086], [1.76, 2.431, 11.206], [5.688, 6.054, 5.256], [8.817, 3.215, 2.22], [7.829, 8.359, 8.617], [4.35, 0.737, 11.004], [4.356, 7.308, 10.987], [1.537, 4.754, 8.396], [9.566, 2.374, 11.889], [7.105, 11.095, 8.063], [2.474, 4.012, 1.049], [5.974, 2.913, 1.784], [11.125, 7.585, 3.985], [11.835, 3.557, 9.64], [2.183, 9.946, 7.126], [3.959, 2.874, 8.611], [7.71, 11.254, 0.813], [5.338, 7.047, 8.233], [7.758, 5.193, 0.643], [1.138, 7.12, 6.403], [3.784, 4.141, 10.942], [2.932, 0.352, 7.289], [9.925, 8.793, 11.001]], "Pb": [[11.864, 9.565, 5.004], [3.932, 11.437, 9.307], [2.379, 0.058, 12.165], [9.043, 7.04, 10.142], [4.48, 1.912, 6.522], [2.635, 6.154, 2.128], [8.922, 1.267, 5.174], [11.348, 1.131, 0.097], [9.615, 2.377, 9.536], [11.985, 7.915, 8.016], [11.205, 9.321, 0.823]], "Si": [[1.772, 11.498, 6.881], [7.344, 0.429, 8.478], [0.423, 4.94, 9.632], [11.504, 12.193, 3.115], [11.707, 6.571, 2.778], [2.325, 3.897, 11.679], [4.379, 5.139, 5.015]]}}, "structure_relaxed_by_dft": {"cubic_cell_side_angstrom": 12.091, "positions_angstrom": {"Bi": [[11.712, 10.955, 9.495], [1.148, 1.871, 9.053], [0.748, 1.598, 4.854], [2.308, 8.515, 11.673], [8.602, 9.807, 7.042], [8.427, 10.728, 2.712], [9.762, 4.37, 0.833], [8.498, 10.509, 10.588], [5.789, 5.767, 11.553], [2.496, 10.339, 2.976], [5.496, 9.796, 1.183], [2.948, 8.29, 5.827], [6.875, 6.923, 6.777], [5.89, 10.604, 4.941], [3.614, 5.05, 8.654], [6.762, 4.815, 2.527], [5.615, 8.467, 9.611], [7.594, 1.599, 1.124], [9.721, 6.038, 5.174], [1.139, 5.1, 5.633], [5.399, 2.326, 10.05], [3.834, 2.511, 2.504]], "O": [[3.968, 9.644, 4.387], [3.01, 8.682, 1.616], [1.396, 4.992, 11.166], [0.781, 10.007, 11.95], [6.91, 7.62, 11.092], [8.298, 1.197, 7.266], [10.296, 5.486, 2.688], [0.1, 7.223, 1.575], [3.63, 10.097, 11.206], [5.783, 1.123, 8.256], [7.801, 0.665, 9.826], [2.697, 2.302, 4.384], [11.143, 4.719, 5.842], [11.335, 0.993, 9.688], [1.831, 12.029, 9.868], [5.294, 6.037, 1.469], [4.636, 4.142, 3.723], [0.341, 11.931, 7.494], [3.947, 4.525, 6.374], [8.138, 11.109, 5.045], [1.485, 11.684, 5.129], [9.902, 7.306, 6.869], [6.519, 9.677, 3.142], [10.051, 0.305, 1.954], [0.727, 5.629, 3.554], [10.303, 11.288, 11.386], [10.726, 0.342, 4.565], [9.678, 10.772, 8.691], [3.197, 6.236, 4.531], [1.549, 8.733, 4.291], [0.428, 1.029, 2.828], [4.358, 11.339, 1.984], [6.542, 8.869, 6.033], [11.681, 10.537, 2.953], [11.673, 6.293, 9.648], [7.416, 0.517, 2.99], [1.873, 2.374, 11.1], [5.817, 5.994, 5.077], [8.664, 3.154, 2.19], [7.706, 8.274, 8.534], [4.438, 0.697, 10.813], [4.266, 7.15, 10.753], [1.493, 4.771, 8.505], [9.421, 2.383, 11.725], [7.001, 10.972, 7.897], [2.615, 3.785, 1.189], [5.926, 3.052, 1.583], [10.939, 7.475, 4.045], [11.681, 3.576, 9.808], [2.164, 9.987, 7.104], [3.94, 2.915, 8.531], [7.405, 10.854, 0.732], [5.253, 6.924, 8.105], [7.871, 5.303, 0.64], [1.095, 7.023, 6.495], [3.871, 4.126, 10.922], [2.864, 0.534, 7.178], [9.85, 8.689, 10.749]], "Pb": [[11.684, 9.518, 4.969], [3.911, 11.326, 9.071], [2.557, 0.016, 12.043], [8.908, 6.914, 10.046], [4.412, 2.058, 6.4], [2.645, 6.32, 2.214], [8.66, 1.31, 4.986], [11.247, 1.133, 0.072], [9.538, 2.448, 9.403], [11.754, 7.823, 8.045], [11.0, 9.203, 0.755]], "Si": [[1.725, 11.509, 6.756], [7.299, 0.448, 8.273], [0.441, 4.944, 9.789], [11.225, 0.018, 3.041], [11.59, 6.481, 2.862], [2.431, 3.796, 11.65], [4.411, 5.22, 4.96]]}}, "notes_on_the_results": {"why_null": "Values of youngs_modulus_gpa, bulk_modulus_gpa and shear_modulus_gpa that aren't known to be sound are left out."}, "run_times": ["r²SCAN response to a field in our DFT code, 8 runs (98 to 101 atoms): 37 to 45 s each on one H100.", "r²SCAN+rVV10 relaxation in our DFT code, 4 runs (98 to 101 atoms): 150 to 216 s each on 8 vCPUs (AMD EPYC).", "r²SCAN+rVV10 force constants in our DFT code, along moves proposed by the learned potential PET-MAD-S 1.6, 4 runs (98 to 101 atoms): 189 to 487 s each on 8 vCPUs (AMD EPYC, Intel Xeon)."]}